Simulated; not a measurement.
{"formula": "WN", "space_group": "P-6m2", "property": "vacancy", "of": {"defect": "N vacancy", "charge": 0}, "method": {"name": "r²SCAN supercell, relaxed in a fixed cell", "program": "dft", "known_error": "In 25 pure metals the vacancy's energy was 0.3 eV from the measured one on average and up to 1.1 eV off; no alloy or metallic compound was checked, and of magnetic compounds only two oxides, whose O vacancies were 0.3 and 0.9 eV too high."}, "notes": ["It is in a supercell of 64 atoms that repeats every 9.5 Å.", "The values leave out spin–orbit coupling.", "The remaining notes are on the crystal's structure and ground state.", "A real form can lie above another if it is made at high pressure or temperature. DFT can also misrank two forms, as r²SCAN puts rutile above anatase, and hcp Co above bcc."], "values": {"formation_energy_with_its_atom_put_in_its_element_eV": -0.36, "the_same_with_no_atom_moved_eV": -0.17, "element_as": "N₂ molecules", "change_of_net_moment_muB": 0.0}, "structure": {"cell": {"a": 2.852, "c": 2.891}, "sites": [["W", "1a", 0, 0, 0], ["N", "1d", "1/3", "2/3", 0.5]], "relaxed_in": "r²SCAN", "starting_structure": "a calculated one from the Materials Project"}, "ground_state": {"method": "r²SCAN", "program": "dft", "energy_above_hull_meV_per_atom": 326, "magnetic_order": "none"}, "notes_on_the_results": {"notes": ["Since its energy is below zero, the perfect crystal would give up some N to the element.", "Relaxing moves the nearest atoms: 6 W by 0.05 Å inwards on average.", "A learned potential (PET-OMat) gave DFT its first guess, and found no other low minimum by pushing the atoms around this vacancy.", "The remaining notes are on the crystal's structure and ground state.", "The crystal lies 326 meV per atom above another structure of this formula, one from OQMD in space group Pm-3m."]}, "run_times": {"this_property": ["The learned potential PET-OMat, relaxations of a supercell with a vacancy (63 atoms, 1 defect position): 24 s on 16 vCPUs (AMD EPYC).", "r²SCAN relaxation in a fixed cell, 2 runs (3×3×3 k-mesh): 2.2 min (63 atoms, 7 steps) and 3.0 min (64 atoms, 4 steps) on 16 vCPUs (AMD EPYC).", "r²SCAN single point, 4 runs (63 atoms): from 36 s (3×3×3 k-mesh) to 3.3 min (6×6×6 k-mesh) on 16 vCPUs (AMD EPYC), summing to 7.0 min.", "r²SCAN single point, 2 runs (2 atoms): 4 s (864 k-points) and 28 s (6,912 k-points) on 4 vCPUs (AMD EPYC).", "Together these used 3.4 vCPU-hours.", "Its runs, timed or not, include those on the perfect crystal, but not any shared ones behind its element's energy."]}}